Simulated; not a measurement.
{"formula": "Ag4Ni3Sb2O10", "space_group": "C2/m", "property": "relaxed structure and formation energy", "method": {"name": "r²SCAN+U (U = 2.4 eV on Ni)", "program": "dft", "known_error": "On oxides and halides with a U in our tests, it missed measured formation enthalpies by 0.03 eV per atom and volumes by 1% on average. Its competing phases and elements may have used any of our builds. Put on one zero, their energies agreed within 0.13 meV per atom in nine of ten, but about one magnetic run in fifty ended in another state."}, "notes": ["A learned potential took the relaxation's first steps, and DFT finished it. No distortion of lower symmetry was looked for, except any that an order of spins or orbitals brings, so the crystal may be unstable against one.", "The values with spin–orbit coupling rest on a further run, with no atom moved and the spins started along c. All the others leave it out.", "The hull is built from a list of measured and predicted phases of these elements, in the same method. Most of those were relaxed by a learned potential and then loosely by DFT, which in a few left the potential's cell as it was.", "The energies of the metals with a U, and of O₂, F₂ and Cl₂, each have a shift that is fitted to measured formation enthalpies.", "A label such as Ag1 counts that element's sites, in the structure's order.", "The formation energy is relative to fcc Ag, Ni's fitted energy, rhombohedral Sb and O₂'s fitted energy.", "Our list of phases has no other structure of this formula, so none was compared.", "Its gap is called direct or indirect in the zone of the magnetic cell, which is twice as large as the crystal's primitive cell and folds its bands.", "In our tests on oxides of divalent Mn or Ni, the gap in r²SCAN with a U was mostly too narrow, by up to 1.8 eV.", "r²SCAN+U can choose the wrong magnetic order, or give one to a crystal that really has none."], "structure": {"cell": {"a": 5.312, "b": 15.271, "c": 6.505, "beta": 105.9}, "sites": [["Ag", "4g", 0, 0.1002, 0], ["Ag", "4g", 0, 0.3019, 0], ["Ni", "2c", 0, 0, 0.5], ["Ni", "4h", 0, 0.1999, 0.5], ["Sb", "4h", 0, 0.3992, 0.5], ["O", "4i", 0.3996, 0, 0.6651], ["O", "8j", 0.1065, 0.3039, 0.334], ["O", "8j", 0.1238, 0.1, 0.3352]], "relaxed_in": "r²SCAN+U (U = 2.4 eV on Ni)", "before_relaxation": {"source": "a guess, made by putting other elements into another crystal's structure, and relaxing or resizing it with learned potentials", "space_group": "C2/m", "cell": {"a": 5.318, "b": 15.235, "c": 6.465, "beta": 105.89}, "sites": [["Ag", "4g", 0, 0.1012, 0], ["Ag", "4g", 0, 0.3016, 0], ["Ni", "2c", 0, 0, 0.5], ["Ni", "4h", 0, 0.1997, 0.5], ["Sb", "4h", 0, 0.399, 0.5], ["O", "4i", 0.3995, 0, 0.6661], ["O", "8j", 0.108, 0.303, 0.3345], ["O", "8j", 0.1229, 0.1, 0.3363]]}}, "values": {"formation_energy_eV_per_atom": -1.13, "energy_above_hull_meV_per_atom": 0, "band_gap_eV": 1.12, "gap_is_direct": true, "least_direct_gap_eV": 1.12, "density_g_per_cm3": 6.62, "volume_Å3_per_atom": 13.35, "magnetic_order": "antiferromagnetic", "kind_of_order_is_decided_in_this_method": true, "net_moment_μB_per_formula_unit": 0.0, "formation_energy_with_spin_orbit_eV_per_atom": -1.125, "band_gap_with_spin_orbit_eV": 1.11, "dimensions_of_bonding": 3, "is_polar": false, "nearest_neighbours_Å": {"Sb–O": 1.98, "Ni–O": 2.07, "Ag–O": 2.09}, "neighbours": {"Ag1": "2 O at 2.10 Å (180° apart) and 4 Ag (2 at 3.05, 1 at 3.06 and 1 at 3.08 Å)", "Ag2": "2 O at 2.09 Å (178° apart) and 5 Ag (2 at 3.05, 1 at 3.08 and 2 at 3.09 Å)", "Ni1 and Ni2": "6 O at 2.07 to 2.10 Å [NiO₆ octahedron, angles 80 to 99°]", "Sb": "6 O (2 at 1.98, 2 at 1.99 and 2 at 2.03 Å) [SbO₆ octahedron, angles 81 to 96°]", "O1": "2 Sb at 2.03 Å and 1 Ni at 2.10 Å", "O2 and O3": "1 Sb at 1.98 to 1.99 Å, 2 Ni at 2.07 to 2.08 Å and 1 Ag at 2.09 to 2.10 Å"}, "shortest_distances_of_other_pairs_Å": {"Ni–Sb": 3.04, "Ni–Ni": 3.05, "Sb–Sb": 3.08, "Ag–Sb": 3.58, "Ag–Ni": 3.59}, "lowest_mixture_of_other_formulas": [{"formula": "NiSb2O6", "space_group": "P4_2/mnm", "share_of_atoms": 0.474, "formation_energy_eV_per_atom": -1.619, "structure_is_from": "the Materials Project"}, {"formula": "Ag3O", "space_group": "P-31m", "share_of_atoms": 0.21, "formation_energy_eV_per_atom": -0.165, "structure_is_from": "the Materials Project"}, {"formula": "AgNiO2", "space_group": "P6_3/mmc", "share_of_atoms": 0.21, "formation_energy_eV_per_atom": -0.76, "structure_is_from": "the Materials Project"}, {"formula": "NiO", "space_group": "Fm-3m", "share_of_atoms": 0.105, "formation_energy_eV_per_atom": -1.234, "structure_is_from": "the Materials Project"}], "energy_above_that_mixture_meV_per_atom": -39}, "notes_on_the_results": {"notes": ["Through its 6 O, Ni1 shares edges with 2 Ni and 4 Sb. Through its 6 O, Ni2 shares edges with 3 Ni and 3 Sb. Through its 6 O, Sb shares edges with 5 Ni and 1 Sb. That count leaves out Ag.", "The relaxed crystal is itself among the listed phases, one built by analogy with a form of Na₄Ni₃Sb₂O₁₀.", "Occupations of the d shells' natural orbitals, out of 1 for each spin, with U = 2.4 eV on Ni: Ni1, majority 1.00 × 4, 0.99 and minority 1.00, 0.99 × 2, 0.15 × 2; Ni2, majority 1.00 × 3, 0.99 × 2 and minority 1.00 × 3, 0.15 × 2."]}, "run_times": {"relaxation_and_ground_state": ["The learned potential PET-OMat, first guess at the structure, which DFT may not use (19 atoms): 8 s on 4 vCPUs (AMD EPYC).", "r²SCAN+U single point, 8 runs (19 atoms): from 15 s (36 k-points, light settings) to 45 s (36 k-points, spin-polarised, light settings) on 4 vCPUs, summing to 3.7 min.", "r²SCAN+U single point, 14 runs (spin-polarised): from 14 s (38 atoms, 18 k-points, light settings) to 64 s (38 atoms, 96 k-points) on 16 vCPUs (AMD EPYC), summing to 5.2 min.", "r²SCAN+U relaxation (19 atoms, 81 k-points, spin-polarised, 5 steps): 24 s on 16 vCPUs (AMD EPYC).", "r²SCAN+U single point with band energies, 3 runs (38 atoms, spin-polarised): from 25 s (18 k-points, bands at 12 k-points) to 2.4 min (96 k-points, bands at 96 k-points) on 16 vCPUs (AMD EPYC), summing to 3.8 min.", "r²SCAN+U+SOC single point with band energies (38 atoms, 18 k-points, bands at 12 k-points): 3.2 min on 16 vCPUs (AMD EPYC).", "Together these used 3.6 vCPU-hours."]}}